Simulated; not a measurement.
{"conductor": "Rh (fcc)", "space_group": "Fm-3m (225)", "shape": "a free-standing wire along [100]", "atoms_in_the_bare_cut's_repeat": "Rh4", "nominal_diameter_nm_at_r²SCAN's_lattice": 0.43, "series": ["The wires of Rh (fcc) along [100]"], "about": "The ballistic conductance counts the channels that are open along the current, with the atoms at rest. It's the most that this perfect periodic structure could pass, with ideal contacts, and isn't a resistivity: a real line conducts far less once it's longer than a mean free path, and roughness can scatter its surface's states most.", "method": "Plane-wave PAW DFT in VASP, in r²SCAN, PBEsol and RPBE, at 450 eV, with the datasets Rh_pv, about 11 Å of vacuum and no dipole correction. The structure is r²SCAN's, and in PBEsol and RPBE it's scaled evenly to that method's own bulk volume, without being relaxed again. The self-consistent run, which gives the work function, has a Gaussian smearing of 0.06 eV, and k-points that span 60 Å or more. In its fixed potential we took the bands and their slopes at 68 k-points in r²SCAN, on a mesh that is 4 times as fine near the Fermi level. Our own script then continued each level linearly across its cell of that mesh, found the chemical potential at 300 K, and averaged the number of open channels over the electrons' energies. The bulk's values are calculated likewise, along the same direction. The nominal diameter and cross-section are those of a cylinder that holds the conductor's atoms at the bulk's mean volume for an atom. The excess energy is at 0 K, over as much of the bulk crystal as its atoms make. 1 fΩ m² is 10⁻¹⁵ Ω m², and one quantum is 77.5 µS.", "structure_found_by": "Of the round cuts of about this diameter through the crystal, we took the one that breaks the fewest bonds for its girth, by a count of bonds and not by DFT. It keeps r²SCAN's bulk lattice along its axis, in the shortest repeat. PBEsol relaxed all its atoms, both as cut and from a shaken start with no symmetry. The shaken one ended 0.062 eV lower, and r²SCAN then relaxed that. Longer repeats and other packings weren't searched, so it needn't be the lowest form, and a real wire might reconstruct or break up. r²SCAN's relaxation has 0.1 eV of smearing, and k-points that span 40 Å or more. With those it also tried a start with parallel moments and one with mixed signs. The cell is 0.070 eV lower with moments, so it was relaxed again with them, and the other methods start from those. Each method's final run also started from larger moments, whose state is taken, with no further relaxation, if it's over 3 meV lower. r²SCAN was also searched again with its final run's settings, from parallel and mixed moments, and the lowest settled state is taken if it's over 3 meV lower, in that method alone and with no further relaxation. Another magnetic order may be lower still.", "tests": "Our sums gave free electrons' exact conductance within 1% in one, two and three dimensions, but they can miscount at a node or a small gap, usually upwards, unless the mesh there is very fine. Several metals' bulk conductances are within about 1% of those that a second code, our DFT code, gave by another method, and CoSi's and CuAl2's within 3%. A finer mesh moved most tested bulks' by at most about 1%. In six wires, of Cu, Ru, Mo, NiAl, CoSi and NbAs, a cutoff of 600 eV, 5 Å more vacuum or denser k-points in the self-consistent run moved r²SCAN's conductance by at most 1.3%, its excess energy by 0.2% and its work function by 0.09 eV (2%). Two other settings matter more. ", "lab_check": "The conductance hasn't been checked against measurements. The work functions missed our check, on 24 clean faces of ten elements, in films of 1.5 nm or more, against Derry, Kern and Worth's recommended values (as arXiv:1902.07811 quotes them). On average r²SCAN's were 0.28 eV (5.9%) off, PBEsol's 0.20 eV (4.2%) and RPBE's 0.41 eV (8.7%), mostly too low, where our mark was 5%. Their changes between faces were 38 to 43% off, against a mark of 35%, though about 89% had the right sign.", "doubts": ["Some of these results are doubtful; see the notes after them."], "results": {"r²SCAN": {"ballistic_conductance_along": {"[100]": {"in_quanta_of_2e2_over_h": 3.56, "per_area_of_the_cross_section_per_fOhm_m2": 1.9, "the_bulk's_per_fOhm_m2": 2.38, "over_the_bulk's": 0.801, "quanta_with_the_chemical_potential_shifted_by_eV": {"-0.2": 3.3, "-0.1": 3.44, "+0.1": 4.04, "+0.2": 3.84}, "percent_in_the_up_spin": 44, "conductivity_over_the_bulk's_if_all_states_had_one_lifetime": 0.607}}, "density_of_states_at_the_chemical_potential_per_eV_and_atom_of_the_conductor": 1.32, "the_bulk's_density_of_states": 1.23, "work_function_eV": 4.03, "excess_energy_eV_per_atom": 2.227, "excess_energy_per_nominal_surface_J_m2": 2.78, "moments_in_the_atoms'_spheres_muB": {"least": 1.45, "most": 1.45, "sum": 5.8}}, "PBEsol": {"lengths_scaled_by": 0.9935, "ballistic_conductance_along": {"[100]": {"in_quanta_of_2e2_over_h": 4.37, "per_area_of_the_cross_section_per_fOhm_m2": 2.37, "the_bulk's_per_fOhm_m2": 2.39, "over_the_bulk's": 0.991, "quanta_with_the_chemical_potential_shifted_by_eV": {"-0.2": 3.56, "-0.1": 2.75, "+0.1": 3.58, "+0.2": 2.68}, "percent_in_the_up_spin": 31, "conductivity_over_the_bulk's_if_all_states_had_one_lifetime": 0.404}}, "density_of_states_at_the_chemical_potential_per_eV_and_atom_of_the_conductor": 3.62, "the_bulk's_density_of_states": 1.24, "work_function_eV": 4.16, "excess_energy_eV_per_atom": 2.538, "excess_energy_per_nominal_surface_J_m2": 3.21, "moments_in_the_atoms'_spheres_muB": {"least": 1.12, "most": 1.12, "sum": 4.48}}, "RPBE": {"lengths_scaled_by": 1.0128, "ballistic_conductance_along": {"[100]": {"in_quanta_of_2e2_over_h": 3.88, "per_area_of_the_cross_section_per_fOhm_m2": 2.02, "the_bulk's_per_fOhm_m2": 2.33, "over_the_bulk's": 0.869, "quanta_with_the_chemical_potential_shifted_by_eV": {"-0.2": 3.68, "-0.1": 3.23, "+0.1": 3.7, "+0.2": 2.74}, "percent_in_the_up_spin": 37, "conductivity_over_the_bulk's_if_all_states_had_one_lifetime": 0.497}}, "density_of_states_at_the_chemical_potential_per_eV_and_atom_of_the_conductor": 2.83, "the_bulk's_density_of_states": 1.38, "work_function_eV": 3.93, "excess_energy_eV_per_atom": 1.898, "excess_energy_per_nominal_surface_J_m2": 2.31, "moments_in_the_atoms'_spheres_muB": {"least": 1.24, "most": 1.24, "sum": 4.96}}, "PBEsol+SOC": {"no_result": "It's magnetic in PBEsol, and we added spin–orbit coupling only where there are no moments."}}, "agreement_on_the_conductance_per_area": {"[100]": {"range_across_methods_as_percent_of_their_mean": 22, "it_is": "within 3% of the bulk's in at least one method"}}, "inside_the_wire": {"about": "In r²SCAN. The shares of the conductance along [100] weigh each state by its projections on the atoms' spheres, which favour d orbitals.", "a_bond_joins_atoms_of_the_ideal_cut_within_A": 3.23, "percent_of_the_bulk's_bonds_lost": 58, "mean_change_in_a_bond's_length_percent": -3.4, "widest_distance_across_between_nuclei_A": 2.5, "percent_of_atoms_that_lost_a_bond": 100, "percent_of_the_conductance_on_those": 100}, "structure_in_r²SCAN": {"repeat_A": [[3.8045, 0.0, 0.0]], "currents'_directions": {"[100]": [1.0, 0.0, 0.0]}, "atoms_A": [["Rh", 0.025, 2.173, 5.725], ["Rh", 1.928, 3.658, 7.129], ["Rh", 1.927, 3.216, 4.621], ["Rh", 0.026, 4.701, 6.025]], "their_moments_muB": [1.46, 1.45, 1.45, 1.45]}, "notes_on_the_results": {"doubts": ["It has moments in r²SCAN, unlike the bulk in these runs. r²SCAN tends to overestimate a metal's moments, so they may be too large or spurious."]}, "run_times": ["r²SCAN relaxation of a bulk crystal, in VASP, 2 runs (1 atoms): 15 to 30 s each on 16 vCPUs (AMD EPYC).", "r²SCAN bands of a bulk crystal, in VASP (1 atoms): 231 s on 16 vCPUs (Intel Xeon).", "PBEsol relaxation of a bulk crystal, in VASP, 2 runs (1 atoms): 5 to 12 s each on 16 vCPUs (AMD EPYC).", "PBEsol bands of a bulk crystal, in VASP (1 atoms): 99 s on 16 vCPUs (AMD EPYC).", "RPBE relaxation of a bulk crystal, in VASP, 2 runs (1 atoms): 14 to 16 s each on 16 vCPUs (AMD EPYC).", "RPBE bands of a bulk crystal, in VASP (1 atoms): 103 s on 16 vCPUs (AMD EPYC).", "PBEsol bands with spin–orbit coupling of a bulk crystal, in VASP (1 atoms): 323 s on 16 vCPUs (AMD EPYC).", "PBEsol relaxation of a wire, in VASP, 2 runs (4 atoms): 41 to 123 s each on 16 vCPUs (Intel Xeon).", "r²SCAN relaxation of a wire, in VASP, 2 runs (4 atoms): 50 to 329 s each on 16 vCPUs (AMD EPYC).", "r²SCAN single point of a wire, in VASP, 5 runs (4 atoms): 100 to 801 s each on 16 vCPUs (AMD EPYC, Intel Xeon).", "r²SCAN bands of a wire, in VASP (4 atoms): 642 s on 16 vCPUs (Intel Xeon).", "r²SCAN single point of a bulk crystal, in VASP (1 atoms): 63 s on 16 vCPUs (AMD EPYC).", "PBEsol bands of a wire, in VASP (4 atoms): 316 s on 16 vCPUs (AMD EPYC).", "PBEsol single point of a wire, in VASP (4 atoms): 38 s on 16 vCPUs (Intel Xeon).", "PBEsol single point of a bulk crystal, in VASP (1 atoms): 27 s on 16 vCPUs (AMD EPYC).", "RPBE bands of a wire, in VASP (4 atoms): 238 s on 16 vCPUs (Intel Xeon).", "RPBE single point of a wire, in VASP (4 atoms): 54 s on 16 vCPUs (AMD EPYC).", "RPBE single point of a bulk crystal, in VASP (1 atoms): 13 s on 16 vCPUs (Intel Xeon)."]}